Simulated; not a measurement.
{"formula": "Sr10O(PO4)6", "space_group": "P3", "property": "elastic stiffness", "method": {"name": "r²SCAN, from the stresses under small strains with the atoms relaxed, at 0 K", "program": "dft", "known_error": "In our tests of r²SCAN on semiconductors and insulators without moments, the bulk modulus was typically 6% from the measured one (167 crystals), and the shear modulus 4%, mostly too high (57)."}, "notes": ["The remaining notes are on the crystal's structure and ground state.", "The gap in r²SCAN is typically 20 to 30% too narrow, by our tests."], "caution": "Some of these results are doubtful; see the notes after them.", "values": {"bulk_modulus_GPa": null, "shear_modulus_GPa": null, "young_modulus_GPa": null, "poisson_ratio": null, "elastically_stable": null, "elastic_constants_GPa": null, "density_g_per_cm3": 4.06}, "structure": {"cell": {"a": 9.744, "c": 7.264}, "sites": [["Sr", "1a", 0, 0, 0], ["Sr", "1a", 0, 0, 0.4913], ["Sr", "1b", "1/3", "2/3", 0.0292], ["Sr", "1b", "1/3", "2/3", 0.5213], ["Sr", "3d", 0.4107, 0.3492, 0.7672], ["Sr", "3d", 0.4299, 0.1086, 0.2547], ["P", "3d", 0.027, 0.3039, 0.7613], ["P", "3d", 0.0727, 0.7083, 0.2644], ["O", "1c", "2/3", "1/3", 0.164], ["O", "3d", 0.038, 0.611, 0.0851], ["O", "3d", 0.0954, 0.8799, 0.7281], ["O", "3d", 0.1448, 0.4837, 0.7727], ["O", "3d", 0.1833, 0.1831, 0.254], ["O", "3d", 0.1952, 0.4496, 0.2867], ["O", "3d", 0.3054, 0.0687, 0.94], ["O", "3d", 0.3649, 0.0951, 0.6074], ["O", "3d", 0.4063, 0.4075, 0.4288]], "relaxed_in": "r²SCAN", "starting_structure": "a calculated one from the Materials Project"}, "ground_state": {"method": "r²SCAN", "program": "dft", "energy_above_hull_meV_per_atom": 14, "magnetic_order": "none"}, "notes_on_the_results": {"notes": ["A strain of about 1% moves atoms by up to 0.26 Å, too far for the stresses to be taken as linear in it, so there are no reliable elastic constants. The crystal is very soft along that motion, or unstable. Atoms of the site O8, counting that element's sites in the structure's order, move furthest, one of them roughly along [101], under the strain ε₁ = +1% (x along a and y in the plane of a and b).", "A linear fit to the stresses all the same gives, in GPa, C₁₁ = 100, C₁₂ = 32.6, C₁₃ = 23.8, C₃₃ = 123, C₄₄ = 37.0, C₁₄ = 0.6, C₁₅ = −5.5 (atoms relaxed under strains of about 1%, x along a and y in the plane of a and b). Hill's mean of those gives a bulk modulus of 53.7 GPa and a shear modulus of 37.2 GPa. These numbers may be far off, and don't count as results."]}, "run_times": {"this_property": ["r²SCAN relaxation in a fixed cell for the elastic constants, 4 runs (41 atoms, 36 k-points): from 1.8 min (7 steps) to 2.0 min (8 steps) on 16 vCPUs (AMD EPYC), summing to 7.6 min."]}}